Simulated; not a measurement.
{"material": "amorphous B₀.₈Sc₀.₂O₁.₅ on 4H-SiC", "family": "amorphous insulators on GaN and silicon carbide", "design": {"channel": "4H-SiC", "host": "B", "guest": "Sc", "share": 0.2, "nitrogen": 0}, "what": "one cell of amorphous B₀.₈Sc₀.₂O₁.₅", "formula": "Sc10B40O75", "method": "Quenched from the melt with the learned potential PET-MAD, which also gave the vibrations, and relaxed with its cell in r²SCAN (our DFT code). The gap with vibrations is from one snapshot, so its difference from the gap at rest is noisy. A gap is at Γ. It passes over one filled level for every 20 anions, and up to as many empty ones that are spread over fewer than ten atoms. The optical permittivity is from r²SCAN in VASP.", "check_against_measurements": {"summary": "Barriers for holes were compared with 18 photoemission values from three groups, mostly of simple oxides on GaN. A change of insulator within one group's values was 0.63 eV off, against 1.03 eV for predicting no change, but among the metal oxides alone it was hardly better than predicting no change. Barriers for electrons failed the same check (1.6 eV off, no better than no change), and oxynitrides, the interface's own dipole and the other properties are unchecked.", "properties": {"barrier for holes": {"bar": "missed, with an error in a change of 0.63 eV, where 0.5 was allowed and predicting no change gives 1.03", "least_change_taken_as_resolved": "0.65 eV"}}, "failed": {"barrier for electrons": "an error in a change of 1.63 eV, against a bar of 0.50 and 1.60 for predicting no change"}}, "known_limit": "Against 12 measured cases on GaN and SiC, ten of this method's conduction edges were within about 0.8 eV, as often high as low. MgO's was about 3 eV too low, and that of an oxide of Al and Ti 1.5 eV too high. So a change in the barrier for electrons between insulators was no better than predicting none.", "caveats": ["By our own rule, a cell is partly crystallised if its cations' strongest Bragg peak is over half a perfect crystal's. Glassy ones have 0.15 to 0.4 of it, and some lie between.", "The hybrid's gaps of these glasses can miss those of real films by about 2 eV either way. Silica's is 9.9 eV against a measured 8.9 (Afanas'ev and Stesmans, 2000), and MgO's barriers on GaN are 2.3 eV for holes and 0.1 for electrons, against a measured 1.2 and 2.8 (Supardan and colleagues, 2019)."], "quench_ps": 14.4, "partly_crystallised": false, "density_g_cm3": 2.095, "optical_permittivity_zz": 2.406, "gap_ev": {"r2scan": 4.986, "hse06": 6.396, "dielectric_dependent_pbe0": 8.945, "dielectric_dependent_pbe0_with_vibrations": 8.34}, "cations": {"B": {"anions_around": 3.025, "median_bond_angstrom": 1.374}, "Sc": {"anions_around": 5.9, "median_bond_angstrom": 2.136}}, "largest_force_left_ev_angstrom": 0.042, "structure_from_learned_potential": {"lattice_angstrom": [[11.858, 0.0, 0.0], [0.0, 11.858, 0.0], [0.0, 0.0, 11.858]], "sites_fractional": [["O", 0.5441, 0.2175, 0.2289], ["O", 0.5869, 0.5156, 0.2491], ["O", 0.8715, 0.8365, 0.5406], ["O", 0.4107, 0.0971, 0.1506], ["B", 0.1307, 0.0435, 0.4709], ["O", 0.0306, 0.3625, 0.3187], ["B", 0.3512, 0.7153, 0.2291], ["O", 0.1181, 0.1347, 0.5498], ["B", 0.7206, 0.7137, 0.2973], ["O", 0.3102, 0.0263, 0.7057], ["O", 0.7095, 0.541, 0.0871], ["O", 0.7886, 0.681, 0.2142], ["B", 0.4208, 0.5533, 0.6072], ["O", 0.7097, 0.0252, 0.8811], ["B", 0.658, 0.123, 0.9102], ["O", 0.8672, 0.4648, 0.8804], ["B", 0.3575, 0.3657, 0.6405], ["B", 0.6502, 0.7802, 0.7505], ["B", 0.1766, 0.815, 0.0062], ["B", 0.2814, 0.0685, 0.8125], ["Sc", 0.8441, 0.6638, 0.5827], ["Sc", 0.1927, 0.2943, 0.8289], ["B", 0.0361, 0.1635, 0.6286], ["B", 0.8347, 0.8426, 0.4289], ["O", 0.5409, 0.3911, 0.9155], ["B", 0.3458, 0.7028, 0.4817], ["Sc", 0.9909, 0.4644, 0.0109], ["O", 0.8887, 0.2508, 0.23], ["B", 0.542, 0.6227, 0.2544], ["O", 0.5474, 0.7267, 0.7262], ["O", 0.2439, 0.6714, 0.2552], ["B", 0.9327, 0.0144, 0.4061], ["O", 0.2889, 0.3268, 0.2448], ["O", 0.9544, 0.0911, 0.6542], ["Sc", 0.3093, 0.138, 0.5682], ["O", 0.1587, 0.5088, 0.3419], ["B", 0.779, 0.8877, 0.6174], ["B", 0.7292, 0.4468, 0.6152], ["O", 0.0472, 0.2702, 0.6796], ["O", 0.5231, 0.5156, 0.5772], ["O", 0.6048, 0.7105, 0.2952], ["O", 0.2019, 0.626, 0.7806], ["B", 0.1681, 0.6393, 0.8914], ["B", 0.9148, 0.9879, 0.9454], ["O", 0.7503, 0.4576, 0.728], ["O", 0.8638, 0.9298, 0.3621], ["O", 0.8419, 0.8947, 0.9403], ["O", 0.323, 0.247, 0.4361], ["O", 0.241, 0.0193, 0.2231], ["O", 0.2807, 0.2887, 0.6682], ["O", 0.1203, 0.602, 0.603], ["B", 0.1506, 0.5581, 0.7053], ["Sc", 0.2352, 0.3251, 0.0743], ["O", 0.0449, 0.9864, 0.4215], ["O", 0.4556, 0.0504, 0.576], ["O", 0.8311, 0.9442, 0.7102], ["O", 0.6517, 0.3644, 0.5881], ["O", 0.7689, 0.7527, 0.3975], ["O", 0.4426, 0.316, 0.0793], ["Sc", 0.3452, 0.9339, 0.3299], ["O", 0.8063, 0.4303, 0.2596], ["B", 0.2336, 0.5961, 0.3402], ["B", 0.5461, 0.3998, 0.5875], ["Sc", 0.7178, 0.3781, 0.953], ["O", 0.6967, 0.9413, 0.5528], ["B", 0.0431, 0.5466, 0.5377], ["O", 0.6305, 0.3643, 0.1258], ["O", 0.8459, 0.2972, 0.4801], ["B", 0.7434, 0.9159, 0.8848], ["O", 0.1211, 0.4446, 0.7284], ["O", 0.7, 0.1637, 0.447], ["O", 0.6713, 0.8286, 0.8504], ["O", 0.3552, 0.803, 0.4401], ["O", 0.4323, 0.6311, 0.2268], ["O", 0.907, 0.59, 0.0855], ["O", 0.1089, 0.3319, 0.9631], ["Sc", 0.8802, 0.436, 0.411], ["O", 0.2406, 0.0196, 0.4551], ["B", 0.9099, 0.0222, 0.7375], ["B", 0.8463, 0.5091, 0.7779], ["B", 0.4471, 0.354, 0.9625], ["B", 0.8441, 0.3502, 0.1849], ["O", 0.2177, 0.7391, 0.9408], ["O", 0.3392, 0.4829, 0.6454], ["O", 0.3693, 0.8231, 0.2089], ["B", 0.106, 0.4381, 0.2651], ["B", 0.296, 0.0889, 0.1501], ["O", 0.9669, 0.5959, 0.4711], ["B", 0.4713, 0.0562, 0.8662], ["O", 0.4897, 0.0461, 0.3288], ["O", 0.8978, 0.1181, 0.429], ["B", 0.6501, 0.4747, 0.1631], ["O", 0.1391, 0.8935, 0.0625], ["O", 0.5427, 0.1171, 0.9319], ["O", 0.8514, 0.3632, 0.0716], ["B", 0.4284, 0.9835, 0.6785], ["B", 0.4607, 0.7647, 0.6632], ["O", 0.117, 0.4368, 0.1528], ["B", 0.8089, 0.1932, 0.4511], ["O", 0.1005, 0.5746, 0.9466], ["O", 0.73, 0.7752, 0.6652], ["Sc", 0.0882, 0.0562, 0.1304], ["O", 0.4009, 0.6736, 0.5943], ["O", 0.9495, 0.0358, 0.8438], ["Sc", 0.5978, 0.0451, 0.4789], ["O", 0.0307, 0.4283, 0.5507], ["B", 0.806, 0.6039, 0.1268], ["O", 0.5046, 0.0069, 0.768], ["O", 0.4597, 0.3264, 0.6033], ["O", 0.7139, 0.2204, 0.9193], ["B", 0.3031, 0.2861, 0.3403], ["O", 0.4174, 0.8646, 0.6498], ["O", 0.3587, 0.0558, 0.8974], ["B", 0.0656, 0.379, 0.6479], ["B", 0.5352, 0.2974, 0.1457], ["O", 0.9551, 0.0297, 0.0417], ["O", 0.902, 0.5905, 0.72], ["O", 0.7723, 0.5152, 0.5339], ["B", 0.9974, 0.2557, 0.2662], ["O", 0.2979, 0.6068, 0.4393], ["O", 0.3347, 0.3483, 0.9228], ["O", 0.1879, 0.1297, 0.8225], ["O", 0.2283, 0.1519, 0.0796], ["O", 0.0696, 0.1723, 0.2526], ["B", 0.4831, 0.1183, 0.238]]}, "structure_after_r2scan": {"lattice_angstrom": [[12.002, 0.007, -0.408], [0.007, 11.385, -0.424], [-0.408, -0.424, 12.107]], "sites_fractional": [["O", 0.5387, 0.201, 0.2171], ["O", 0.6085, 0.4682, 0.2643], ["O", 0.8756, 0.8465, 0.5561], ["O", 0.399, 0.0682, 0.1472], ["B", 0.1476, 0.0557, 0.4576], ["O", 0.0044, 0.3801, 0.3079], ["B", 0.3761, 0.6814, 0.2346], ["O", 0.1337, 0.1436, 0.545], ["B", 0.7352, 0.6764, 0.3217], ["O", 0.3362, 0.0621, 0.6883], ["O", 0.715, 0.5106, 0.1092], ["O", 0.8107, 0.6014, 0.2737], ["B", 0.4184, 0.5757, 0.6125], ["O", 0.754, 0.0333, 0.9349], ["B", 0.6726, 0.1165, 0.9209], ["O", 0.834, 0.4632, 0.8777], ["B", 0.3548, 0.3927, 0.6573], ["B", 0.6625, 0.7982, 0.7515], ["B", 0.0688, 0.8111, 0.0731], ["B", 0.3024, 0.0872, 0.7957], ["Sc", 0.8454, 0.666, 0.5948], ["Sc", 0.1838, 0.3072, 0.8275], ["B", 0.0523, 0.1647, 0.6194], ["B", 0.8427, 0.8413, 0.4441], ["O", 0.5188, 0.3944, 0.9211], ["B", 0.3396, 0.7171, 0.4838], ["Sc", 0.9748, 0.4412, 0.004], ["O", 0.9165, 0.2167, 0.2019], ["B", 0.5614, 0.5776, 0.2612], ["O", 0.5561, 0.7498, 0.7238], ["O", 0.2663, 0.6449, 0.2497], ["B", 0.9486, 0.012, 0.4052], ["O", 0.3022, 0.3517, 0.2397], ["O", 0.9765, 0.0832, 0.6362], ["Sc", 0.326, 0.171, 0.5561], ["O", 0.1399, 0.5259, 0.337], ["B", 0.7773, 0.9043, 0.6162], ["B", 0.7184, 0.4397, 0.5889], ["O", 0.0529, 0.2767, 0.6759], ["O", 0.5106, 0.5283, 0.5707], ["O", 0.6245, 0.6776, 0.2933], ["O", 0.139, 0.6694, 0.8107], ["B", 0.1032, 0.6612, 0.9162], ["B", 0.9523, 0.9978, 0.9172], ["O", 0.7464, 0.4336, 0.6994], ["O", 0.8756, 0.9196, 0.3753], ["O", 0.8867, 0.8931, 0.9022], ["O", 0.3334, 0.283, 0.4306], ["O", 0.233, 0.9846, 0.1993], ["O", 0.2749, 0.3166, 0.6731], ["O", 0.0928, 0.6246, 0.6217], ["B", 0.1147, 0.5877, 0.7265], ["Sc", 0.2274, 0.3211, 0.0757], ["O", 0.0615, 0.9872, 0.4096], ["O", 0.476, 0.0874, 0.5694], ["O", 0.8201, 0.9867, 0.7014], ["O", 0.6297, 0.3653, 0.5495], ["O", 0.7761, 0.7455, 0.4123], ["O", 0.4344, 0.2933, 0.0671], ["Sc", 0.3472, 0.9253, 0.3172], ["O", 0.7814, 0.3652, 0.2349], ["B", 0.2321, 0.5955, 0.3387], ["B", 0.5318, 0.4085, 0.5782], ["Sc", 0.693, 0.3781, 0.9509], ["O", 0.6928, 0.9399, 0.5418], ["B", 0.0407, 0.5476, 0.5412], ["O", 0.6265, 0.3282, 0.1062], ["O", 0.8442, 0.3084, 0.4628], ["B", 0.7765, 0.9224, 0.894], ["O", 0.1081, 0.4656, 0.7385], ["O", 0.7176, 0.1491, 0.4218], ["O", 0.6901, 0.8461, 0.854], ["O", 0.3455, 0.8162, 0.4398], ["O", 0.4505, 0.588, 0.2361], ["O", 0.9098, 0.5645, 0.1135], ["O", 0.0998, 0.323, 0.9584], ["Sc", 0.855, 0.4488, 0.3904], ["O", 0.2553, 0.0434, 0.435], ["B", 0.9196, 0.0421, 0.7221], ["B", 0.8265, 0.4962, 0.7716], ["B", 0.4304, 0.3551, 0.9667], ["B", 0.8453, 0.3008, 0.1576], ["O", 0.1089, 0.77, 0.9825], ["O", 0.3439, 0.5152, 0.665], ["O", 0.3987, 0.7927, 0.221], ["B", 0.0864, 0.4477, 0.2602], ["B", 0.2852, 0.0668, 0.1426], ["O", 0.9553, 0.5857, 0.4766], ["B", 0.4901, 0.0653, 0.8648], ["O", 0.4874, 0.0412, 0.3244], ["O", 0.9167, 0.1247, 0.4186], ["B", 0.6784, 0.4202, 0.1825], ["O", 0.0399, 0.8637, 0.1598], ["O", 0.5656, 0.0904, 0.9516], ["O", 0.8458, 0.3259, 0.0523], ["B", 0.453, 0.0217, 0.6656], ["B", 0.4745, 0.7919, 0.6555], ["O", 0.1034, 0.423, 0.1534], ["B", 0.8206, 0.1929, 0.4344], ["O", 0.0678, 0.5655, 0.9536], ["O", 0.7368, 0.7902, 0.6693], ["Sc", 0.0766, 0.0546, 0.1586], ["O", 0.4008, 0.6982, 0.5947], ["O", 0.9691, 0.0591, 0.8255], ["Sc", 0.6032, 0.0533, 0.4687], ["O", 0.0587, 0.4267, 0.5451], ["B", 0.8142, 0.5612, 0.1569], ["O", 0.5273, 0.0449, 0.7613], ["O", 0.452, 0.3421, 0.6199], ["O", 0.6965, 0.2211, 0.8864], ["B", 0.3149, 0.3158, 0.3344], ["O", 0.4446, 0.8967, 0.6318], ["O", 0.3779, 0.0668, 0.8828], ["B", 0.0757, 0.3882, 0.6471], ["B", 0.5305, 0.2714, 0.1291], ["O", 0.0027, 0.0334, 0.0146], ["O", 0.885, 0.5826, 0.7278], ["O", 0.7578, 0.5216, 0.5236], ["B", 0.0076, 0.258, 0.2693], ["O", 0.2877, 0.6144, 0.4445], ["O", 0.3168, 0.3643, 0.9334], ["O", 0.2044, 0.1386, 0.809], ["O", 0.2159, 0.1445, 0.0931], ["O", 0.0949, 0.189, 0.2831], ["B", 0.4772, 0.1031, 0.2307]]}, "run_times": ["r²SCAN and HSE06 on the channel's crystal in our DFT code (8 atoms): 8 s on 16 vCPUs (Intel Xeon).", "melt, quench and vibrations of the glass with PET-MAD, 6 runs (125 atoms): 2,431 to 2,560 s each on 4 vCPUs (AMD EPYC).", "r²SCAN relaxation of the glass in our DFT code, 6 runs (125 atoms): 290 to 943 s each on 16 vCPUs (AMD EPYC).", "levels of the glass in our DFT code, once with HSE06 and twice with dielectric-dependent PBE0, 6 runs (125 atoms): 259 to 428 s each on 16 vCPUs (AMD EPYC, Intel Xeon).", "melt and quench of the insulator on the channel with PET-MAD, 10 runs (295 atoms): 760 to 7,579 s each on 16 vCPUs (AMD EPYC, Intel Xeon).", "r²SCAN relaxation of the stack in our DFT code, 10 runs (391 atoms): 190 to 588 s each on 16 vCPUs (AMD EPYC, Intel Xeon)."]}